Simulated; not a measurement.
{"formula": "W2Mn3Si", "space_group": "P6_3/mmc", "property": "relaxed structure and formation energy", "method": {"name": "r²SCAN", "program": "dft", "known_error": "On magnetic metals in our tests, it missed measured formation enthalpies by 0.08 eV per atom and volumes by 2% on average. Its competing phases and elements may have used any of our builds. Put on one zero, their energies agreed within 0.13 meV per atom in nine of ten, but about one magnetic run in fifty ended in another state."}, "notes": ["A learned potential took the relaxation's first steps, and DFT finished it. No distortion of lower symmetry was looked for, except any that an order of spins or orbitals brings, so the crystal may be unstable against one.", "The values with spin–orbit coupling rest on a further run, with no atom moved and the spins started along c. All the others leave it out.", "The hull is built from a list of measured and predicted phases of these elements, in the same method. Most of those were relaxed by a learned potential and then loosely by DFT, which in a few left the potential's cell as it was.", "In our tests the cohesive energies of 22 transition metals missed by 0.4 eV per atom on average, and a compound carries its elements' errors in proportion.", "The states at the Fermi level are averaged over about 0.1 eV.", "The formation energy is relative to bcc W, antiferromagnetic δ-Mn (lower in r²SCAN than its usual form) and diamond Si.", "Our list of phases has no other structure of this formula, so none was compared.", "The relaxed crystal is itself among the listed phases, one from the Materials Project.", "r²SCAN can give a metal moments that are too large, or that the real one lacks, and can choose the wrong order."], "structure": {"cell": {"a": 4.759, "c": 7.762}, "sites": [["W", "4f", "1/3", "2/3", 0.0624], ["Mn", "6h", 0.8294, 0.6588, 0.25], ["Si", "2a", 0, 0, 0]], "relaxed_in": "r²SCAN", "before_relaxation": {"source": "a calculated one from the Materials Project", "space_group": "P6_3/mmc", "cell": {"a": 4.757, "c": 7.747}, "sites": [["W", "4f", "1/3", "2/3", 0.0643], ["Mn", "6h", 0.8291, 0.6582, 0.25], ["Si", "2a", 0, 0, 0]]}}, "values": {"formation_energy_eV_per_atom": -0.141, "energy_above_hull_meV_per_atom": 48, "cohesive_energy_eV_per_atom": 5.19, "band_gap_eV": 0.0, "states_at_fermi_level_per_eV_per_atom": 0.45, "unenhanced_sommerfeld_coefficient_mJ_per_K2_per_mol_of_atoms": 1.07, "density_g_per_cm3": 12.23, "volume_Å3_per_atom": 12.69, "magnetic_order": "antiferromagnetic", "kind_of_order_is_decided_in_this_method": true, "net_moment_μB_per_formula_unit": 0.0, "formation_energy_with_spin_orbit_eV_per_atom": -0.133, "band_gap_with_spin_orbit_eV": 0.0, "states_at_fermi_level_with_spin_orbit_per_eV_per_atom": 0.44, "dimensions_of_bonding": 3, "is_polar": false, "nearest_neighbours_Å": {"Mn–Mn": 2.32, "Mn–Si": 2.4, "W–Mn": 2.77}, "neighbours": {"W": "9 Mn (3 at 2.77 and 6 at 2.79 Å), 3 Si at 2.79 Å and 4 W at 2.91 Å", "Mn": "4 Mn (2 at 2.32 and 2 at 2.44 Å), 2 Si at 2.40 Å and 6 W (2 at 2.77 and 4 at 2.79 Å) [icosahedron]", "Si": "6 Mn at 2.40 Å and 6 W at 2.79 Å [icosahedron]"}, "shortest_distances_of_other_pairs_Å": {"Si–Si": 3.88}, "lowest_mixture_of_other_formulas": [{"formula": "Mn3Si", "space_group": "I4/mmm", "share_of_atoms": 0.667, "formation_energy_eV_per_atom": -0.283, "structure_is_from": "our own calculations"}, {"formula": "W", "share_of_atoms": 0.333}], "energy_above_that_mixture_meV_per_atom": 48}, "run_times": {"relaxation_and_ground_state": ["r²SCAN single point, 18 runs: from 7 s (12 atoms, 320 k-points, light settings) to 2.9 min (24 atoms, 160 k-points, spin-polarised, light settings) on 4 vCPUs, summing to 12 min.", "r²SCAN single point, 5 runs (spin-polarised, light settings): from 6 s to 52 s (both of those: 12 atoms, 320 k-points) on 16 vCPUs, summing to 1.8 min.", "r²SCAN relaxation, 4 runs (spin-polarised): from 29 s (12 atoms, 320 k-points, 6 steps) to 88 s (12 atoms, 320 k-points, 5 steps) on 4 vCPUs (Intel Xeon), summing to 4.0 min.", "r²SCAN relaxation, 2 runs (spin-polarised): 19 s (24 atoms, 128 k-points, 6 steps) and 48 s (12 atoms, 320 k-points, 5 steps) on 16 vCPUs.", "r²SCAN single point with band energies (12 atoms, 847 k-points, bands at 138 k-points, spin-polarised): 83 s on 4 vCPUs (Intel Xeon).", "r²SCAN single point with density of states (12 atoms, 144 k-points, 1,152-point k-mesh for the density of states, spin-polarised): 29 s on 4 vCPUs (AMD EPYC 9R45).", "r²SCAN+SOC single point with density of states (12 atoms, 144 k-points, 1,152-point k-mesh for the density of states): 13 s on one H100 GPU.", "Together these used 1.9 vCPU-hours and 13 s of an H100."]}}